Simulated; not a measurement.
{"formula": "Tl2Ra2Cu2HgO8", "space_group": "I4mm", "property": "altermagnetism and spin splitting", "method": {"name": "r²SCAN+U (U = 3 eV on Cu)", "program": "dft", "known_error": "Its classing of a given order agreed with a second analysis for all 137 antiferromagnets in our tests, so it is as sure as the calculated order and structure."}, "notes": ["The values leave out spin–orbit coupling.", "The remaining notes are on the crystal's structure and ground state.", "One compound that might be among its lowest competing phases, Ra₈Cu₄Hg₄O₁₇ (structure by analogy, space group C2/m, with 33 atoms in its primitive cell), went uncalculated, so the energy above the hull may be too low.", "Nearly all the compounds of Ra from which the hull is built are copies of like elements' compounds, so a missing competing phase is likelier than usual.", "In our tests on ten oxides and oxychlorides of divalent Cu, the gap in r²SCAN with a U missed measured ones by 0.4 eV on average, and was from 1.0 too narrow to 0.4 too wide.", "r²SCAN+U can choose the wrong magnetic order, or give one to a crystal that really has none.", "Where Cu is beyond divalent, the gap and the moments can be false: r²SCAN with a U gave both to LaCuO₃, whose films are paramagnetic metals (Wang et al., arXiv:2504.07369, 2025)."], "caution": "The crystal's structure or ground state is in some doubt; see the notes after the results.", "values": {"is_altermagnet": false, "largest_spin_moment_within_a_sphere_μB": 0.6}, "structure": {"cell": {"a": 3.908, "c": 29.677}, "sites": [["Tl", "2a", 0, 0, 0], ["Tl", "2a", 0, 0, 0.2831], ["Ra", "2a", 0, 0, 0.1262], ["Ra", "2a", 0, 0, 0.8738], ["Cu", "2a", 0, 0, 0.4468], ["Cu", "2a", 0, 0, 0.5543], ["Hg", "2a", 0, 0, 0.7102], ["O", "2a", 0, 0, 0.2163], ["O", "2a", 0, 0, 0.3518], ["O", "2a", 0, 0, 0.6404], ["O", "2a", 0, 0, 0.7808], ["O", "4b", 0, 0.5, 0.0471], ["O", "4b", 0, 0.5, 0.4496]], "relaxed_in": "r²SCAN+U (U = 3 eV on Cu)", "starting_structure": "a guess, made by putting other elements into another crystal's structure, with its cell estimated from like compounds, by learned potentials and a fit to DFT's volumes"}, "ground_state": {"method": "r²SCAN+U", "program": "dft", "energy_above_hull_meV_per_atom": 42, "magnetic_order": "antiferromagnetic"}, "notes_on_the_results": {"notes": ["In the calculated order, spins are opposed in all of the Cu1–Cu2 pairs at 3.19 Å and in all of the Cu1–Cu1 pairs at 3.91 Å. An element's sites are numbered as they come in the structure. The real crystal's pattern can be another.", "It isn't an altermagnet, since a translation takes one spin's atoms to the other's, which makes the two spins' bands the same at every k-point. None of the orders that were searched is one.", "The remaining notes are on the crystal's structure and ground state.", "The ground state's band edges weren't searched for again with spin–orbit coupling, so its gap with that may be too wide."]}}